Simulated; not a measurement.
{"formula": "NaAg2GaF8", "space_group": "C2/m", "property": "magnetic ordering temperature, exchange couplings and magnons", "method": {"name": "r²SCAN fit to collinear orders' energies, with a classical Monte Carlo", "program": "The DFT code and UppASD 6.0.2", "known_error": "Our tests had too few crystals with such spins to give its error."}, "notes": ["These values belong to the calculated collinear order, which may well not be the real one, and another order would have others.", "The couplings are from the energies of collinear orders, with the relaxed crystal held. 19 runs were made, in cells of up to 24 atoms. The k-meshes have 30 to 64 points.", "The Curie–Weiss temperature is much rougher than an ordering temperature, and can have the wrong sign where couplings compete.", "A coupling's neighbours are the number of such pairs that an atom of its first site has, on average.", "With the same couplings, quantum spins S would have mean-field and Curie–Weiss temperatures (S + 1)/S times as large as these classical ones.", "The remaining notes are on the crystal's structure and ground state.", "r²SCAN can choose the wrong magnetic order, or give one to a crystal that really has none."], "caution": "Some of these results are doubtful; see the notes after them.", "structure": {"cell": {"a": 7.105, "b": 6.888, "c": 6.782, "beta": 95.18}, "sites": [["Na", "2a", 0, 0, 0], ["Ag", "4i", 0.4828, 0, 0.7426], ["Ga", "2c", 0, 0, 0.5], ["F", "4i", 0.2697, 0, 0.5077], ["F", "4i", 0.3115, 0, 0.03], ["F", "8j", 0.0102, 0.1845, 0.7071]], "relaxed_in": "r²SCAN", "starting_structure": "a calculated one from the Alexandria database"}, "values": {"neel_temperature_K": null, "mean_field_temperature_K": null, "curie_weiss_temperature_K": -35, "model_keeps_the_order": null, "magnon_bandwidth_meV": null, "mean_spins_with_what_they_induce_μB": {"Ag": 1.0}, "chief_couplings": [{"pair": "Ag–Ag", "distance_Å": 3.32, "neighbours": 1, "spins": "parallel", "J_meV": 0.44}, {"pair": "Ag–Ag", "distance_Å": 3.48, "neighbours": 1, "spins": "opposed", "J_meV": -1.31}, {"pair": "Ag–Ag", "distance_Å": 5.63, "neighbours": 2, "spins": "half opposed", "J_meV": -1.88}, {"pair": "Ag–Ag", "distance_Å": 6.01, "neighbours": 2, "spins": "half opposed", "J_meV": -0.23}, {"pair": "Ag–Ag", "distance_Å": 6.89, "neighbours": 2, "spins": "opposed", "J_meV": -1.95}]}, "ground_state": {"method": "r²SCAN", "program": "dft", "energy_above_hull_meV_per_atom": 43, "magnetic_order": "antiferromagnetic"}, "notes_on_the_results": {"notes": ["They are fitted to E = −Σ J e·e over pairs of unit vectors, so a positive J favours parallel spins. There are 7 couplings, out to 6.9 Å, which take in those of longer bonds. Of the couplings, 2 are too small to tell from none, and taken as none. The fit has no separate term for 2 bonds within that reach, the shortest at 6.09 Å, so their couplings are either missing or taken in by others. The fit misses the energies by 0.16 meV per spin, where those energies span 7.5 meV per spin. So large a misfit could hide weak couplings that matter, so the results are rough. Divalent silver is like divalent copper, for which KCuF₃ came out over four times too warm, and it has hardly been tested here.", "All of one atom's couplings add up to: Ag +5.64 meV. In such a sum each counts as positive where it favours this order. In the model, parallel spins lie 7.3 meV per spin above this order, with the structure held.", "Cooled in UppASD, the model ends in a spiral or canted state, 0.17 meV per spin below this order. That gain is 5.8% of the cooled state's energy. In that state the Ag–Ag pairs at 5.63 Å that are parallel in this order have a mean cosine of −0.19, and the Ag–Ag pairs at 5.63 Å that are opposed in this order have a mean cosine of −0.27. The gain is under twice what the fit misses its own energies by, so it doesn't show which state is really lower.", "In a classical Monte Carlo (UppASD) the cooled state orders at 9.7 K, against 23 K in mean field. Since that state isn't the collinear order that was calculated, neither of its temperatures is given as a value. In one direction the order has next to no stiffness, so the Monte Carlo's figure depends much on the shape of the sample that was simulated, and isn't given as a value.", "The remaining notes are on the crystal's structure and ground state.", "Without a U, the gap in r²SCAN of a compound with moments on an open d shell can be several times too narrow."]}, "run_times": {"this_property": ["r²SCAN single point, 10 runs (24 atoms, spin-polarised): from 6 s (36 k-points) to 36 s (30 k-points) on 16 vCPUs, summing to 3.0 min.", "r²SCAN single point, 9 runs (spin-polarised): from 20 s (12 atoms, 64 k-points) to 49 s (24 atoms, 32 k-points) on 4 vCPUs (Intel Xeon), summing to 5.0 min.", "UppASD, classical Heisenberg Monte Carlo temperature scan with the model's ground state (4 spins and 16 couplings per cell, supercells of some thousands of spins): 68 s on 16 vCPUs (AMD EPYC).", "Together these used 86 vCPU-minutes."]}}